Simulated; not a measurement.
{"formula": "TiS2", "space_group": "P-3m1", "property": "point defect", "of": {"defect": "P on S's site"}, "method": {"name": "DD-RSH-CAM supercell at one k-point, with the atoms held where r²SCAN+rVV10 left them after a search in PBEsol, and corrected for its size", "program": "VASP 6.6.1, with our DFT code for the band gap and the permittivities, and pydefect 0.10.1 for the correction", "known_error": "Four deep acceptors' levels were 0.4 to 1.2 eV deeper than measured."}, "notes": ["Charges from +1 to −1 were calculated, in a supercell of 54 atoms whose images lie 10.2 Å apart. There, at one mean-value k-point, away from Γ, VASP relaxed eight defect structures with PBEsol, and then, with r²SCAN+rVV10, the best at each charge that the defect held. A relaxation stops, often at its first step in the second functional, once it is predicted to gain under 4 meV more in the first or 8 meV in the second, and that gain is counted. One that runs out of steps may have up to 50 meV left. The size correction (after Kumagai and Oba) uses a static permittivity of 9 to 163 by axis.", "VASP then ran DD-RSH-CAM on three of the defect's structures and on the perfect cell, with the atoms held. Those are the states that were stable in r²SCAN or might become so, and the hybrid hasn't tested any other charge. The valence-band top is the perfect cell's highest level, moved by r²SCAN's step from its k-point to the true top, and the gap of 0.6 eV is DD-RSH-CAM's by our DFT code. DD-RSH-CAM's share of exact exchange falls from 100% at short range to 6% at long range, which is the inverse of the crystal's electronic permittivity, and is half way between at 0.4 Å. Where a band edge is made of d levels whose shell isn't full, DD-RSH-CAM's gap can be far too wide: by 1 to 3 eV in the monoxides from MnO to NiO (Liu et al., 2020, J. Phys.: Condens. Matter 32, 015502). In our tests it is 0.7 eV too wide in TiO₂, whose shell is empty, and in LiCoO₂, whose cobalt has no moment, it is 6.5 eV where HSE06 gives 4.2.", "Only the nearest neighbours are listed, so longer bonds may be left out."], "caution": "Some of these results are doubtful; see the notes after them.", "structure": {"cell": {"a": 3.411, "c": 5.74}, "sites": [["Ti", "1a", 0, 0, 0], ["S", "2d", "1/3", "2/3", 0.2448]], "relaxed_in": "r²SCAN+rVV10", "starting_structure": "a measured one from the Crystallography Open Database"}, "values": {"host_band_gap_eV": 0.63, "stable_charges": [1, -1], "transition_levels": [{"charges": "+1/-1", "above_valence_band_eV": 0.12, "below_conduction_band_eV": 0.51}]}, "ground_state": {"method": "r²SCAN+rVV10", "program": "our DFT code", "energy_above_hull_meV_per_atom": 0, "magnetic_order": "none"}, "notes_on_the_results": {"notes": ["As the Fermi level rises through the gap, the defect's charge goes from +1 to −1. (+1/−1) lies 0.12 eV above the valence-band top and 0.51 eV below the conduction-band bottom. It takes more than one electron at once (negative U), and there the charge 0 lies 0.12 eV higher.", "Counting from the valence-band top, the study from r²SCAN+rVV10's energies, in HSE06's gap of 0.6 eV, has (+1/−1) unsettled at 0.03 eV.", "At a charge of −1, it has 3 Ti at 2.42 Å, where S had 3 Ti at 2.42 Å. At a charge of +1, it has 1 S at 2.15 Å and 2 Ti at 2.48 to 2.53 Å, where S had 3 Ti at 2.42 Å (of which 1 Ti is now 3.20 Å away), and lies 0.7 Å off the site.", "Not every starting structure settled in the search for a distortion that traps a hole at a charge of −1, so a lower state at a charge of 0 may have been missed.", "The remaining notes are on the crystal's structure and ground state.", "In r²SCAN+rVV10, a gap as narrow as this crystal's is often half the real one, or less."]}, "run_times": {"this_property": ["Our DFT code, r²SCAN DFPT permittivity and Born charges with their ground state (3 atoms, 847 k-points, 1,372-point k-mesh for the density and further k-points of its own for the field's response): 52 s on 4 vCPUs (AMD EPYC).", "Our DFT code, RPA@r²SCAN dielectric matrix at one q-point with its ground state (3 atoms, 9 k-points, 519 empty bands, 150 eV screening cutoff): 3 s on 4 vCPUs (AMD EPYC).", "Our DFT code, DD-RSH-CAM single point, 2 runs (3 atoms, 288 k-points): 14 to 20 s each on 16 vCPUs (AMD EPYC).", "Our DFT code, DD-RSH-CAM's screened stand-in single point with band energies (3 atoms, 288 k-points, bands at 3 k-points): 28 s on 16 vCPUs (AMD EPYC).", "Our DFT code, r²SCAN single point, 2 runs (3 atoms): 4 s (196 k-points) and 5 s (847 k-points) on 4 vCPUs (AMD EPYC).", "Our DFT code, r²SCAN single point with band energies, 4 runs (3 atoms): from 4 s (450 k-points, bands at 6 k-points) to 6 s (450 k-points, bands at 232 k-points) on 4 vCPUs (AMD EPYC), summing to 20 s.", "Our DFT code, HSE06 single point with band energies (3 atoms, 288 k-points, bands at 3 k-points): 19 s on 16 vCPUs (AMD EPYC).", "Our DFT code, HSE06 single point (3 atoms, 288 k-points): 8 s on 16 vCPUs (AMD EPYC).", "Our DFT code, r²SCAN DFPT Γ-point phonons, permittivity and Born charges with their ground state (3 atoms, 847 k-points, 1,372-point k-mesh for the density and further k-points of its own for the field's response): 27 s on 16 vCPUs (AMD EPYC).", "pydefect, finite-size charge corrections, 9 runs: 3 to 4 s each on 4 vCPUs (AMD EPYC), summing to 30 s.", "Its runs, timed or not, include those on the perfect crystal, and the semilocal search for the defect's structures."]}}